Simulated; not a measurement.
{"formula": "Sr2TaN3", "space_group": "Cmc2_1", "property": "point defect", "of": {"defect": "S on N's site", "site": ["N", "8b", 0.1366, 0.198, 0.5318]}, "method": {"name": "HSE06 supercell at one k-point, with the atoms held where r²SCAN left them after a search in PBEsol, and corrected for its size", "program": "VASP 6.6.1, with our DFT code for the band gap and the permittivities, and pydefect 0.10.1 for the correction"}, "notes": ["Charges from +1 to −1 were calculated, in a supercell of 72 atoms whose images lie 11.2 Å apart. There, at one mean-value k-point, away from Γ, VASP relaxed eleven defect structures with PBEsol, and then, with r²SCAN, the best at each charge that the defect held. A relaxation stops, often at its first step in the second functional, once it is predicted to gain under 4 meV more in the first or 8 meV in the second, and that gain is counted. One that runs out of steps may have up to 50 meV left. The size correction (after Kumagai and Oba) uses a static permittivity of 9.3 to 12.9 by axis. Of two sites it is on the one that is lowest at a charge of +1, by 1.72 eV in PBEsol. Its other charges were started only there, and on another site its levels may differ.", "VASP then ran HSE06 on three of the defect's structures and on the perfect cell, with the atoms held. Those are the states that were stable in r²SCAN or might become so, and the hybrid hasn't tested any other charge. The valence-band top is the perfect cell's highest level, moved by r²SCAN's step from its k-point to the true top, and the gap of 3.3 eV is HSE06's by our DFT code. These values leave out spin–orbit coupling, which hardly changes the ground state's gap.", "Only the nearest neighbours are listed, so longer bonds may be left out.", "The remaining notes are on the crystal's structure and ground state.", "The gap in r²SCAN is typically 20 to 30% too narrow, by our tests."], "caution": "Some of these results are doubtful; see the notes after them.", "structure": {"cell": {"a": 11.783, "b": 6.869, "c": 5.579}, "sites": [["Sr", "8b", 0.1612, 0.1703, 0], ["Ta", "4a", 0, 0.345, 0.4732], ["N", "4a", 0, 0.3933, 0.1271], ["N", "8b", 0.1366, 0.198, 0.5318]], "relaxed_in": "r²SCAN", "starting_structure": "a guess, made by putting other elements into another crystal's structure, and relaxing or resizing it with learned potentials"}, "values": {"host_band_gap_eV": 3.29, "stable_charges": null, "transition_levels": [{"charges": "+1/0", "above_valence_band_eV": null, "below_conduction_band_eV": null}, {"charges": "0/-1", "above_valence_band_eV": null, "below_conduction_band_eV": null}]}, "ground_state": {"method": "r²SCAN", "program": "our DFT code", "energy_above_hull_meV_per_atom": 0, "magnetic_order": "none"}, "notes_on_the_results": {"notes": ["As the Fermi level rises through the gap, the defect's charge seems to go from +1 to 0, then −1. (+1/0) isn't settled: at a charge of 0, the study in r²SCAN, with self-interaction taken out, traps its electron, and the hybrid binds it less than that study does, and by under 0.6 eV if at all, on a structure from that study. Whatever that state's energy, the charges +1 and −1 cross 3.00 eV above the valence-band top and 0.28 eV below the conduction-band bottom, so the donor level is at least that deep. (0/−1) isn't settled: at a charge of 0, the study in r²SCAN, with self-interaction taken out, traps its electron, and the hybrid binds it less than that study does, and by under 0.6 eV if at all, on a structure from that study. The charge of −1 may not be stable at all, since the state at a charge of 0 may lie lower.", "Counting from the valence-band top, the study from r²SCAN's energies, in the same gap, has (+1/0) at 2.34 eV. That study's energy at a charge of 0 isn't plain r²SCAN's, whose self-interaction tends to spread a carrier. The trapped electron's energy is taken from its orbital, as calculated in the same structure without that carrier. Not all of that study's levels are settled.", "At a charge of +1, it has 1 Ta at 2.35 Å and 4 Sr at 2.79 to 3.05 Å, where N had 1 Ta at 1.93 Å and 4 Sr at 2.55 to 2.99 Å. At a charge of −1, it has 1 Ta at 2.50 Å and 4 Sr at 2.76 to 3.02 Å, where N had 1 Ta at 1.93 Å and 4 Sr at 2.55 to 2.99 Å.", "With self-interaction taken out, the study in r²SCAN traps an electron 0.95 eV from the conduction-band bottom, at a charge of 0. Methods can differ by half an eV or more on such a carrier, even on one structure.", "At a charge of −1 the extra electrons spread widely from each of the search's usual starting structures that settled in PBEsol, whose conduction band lies too low. So three distorted starting structures were relaxed again at a k-point where that band lies 0.42 eV higher. The lowest structure that kept those electrons localised was relaxed in r²SCAN at the usual k-point, and kept them there too.", "These further numbers aren't settled. A state at a charge of 0 isn't counted, since a carrier is bound less than in r²SCAN with its self-interaction taken out. If it is counted, then by HSE06's own states, at +1, 0 and −1, (+1/0) lies 0.38 eV below the conduction-band bottom, and (0/−1) lies 0.18 eV below the conduction-band bottom.", "No starting structure put a second electron into the first one's distortion, so a state with two may lie lower than any here, which would deepen its level or add one.", "HSE06 often makes so wide a gap too narrow, by a few tenths of an eV or, in the widest, by over 2 eV, so levels may lie further from one edge or both than is given, and one just inside the true gap may be missed."], "on_the_method": {"known_error": "Twenty donors' levels were 0.13 eV from measured ones on average, but the eight deeper than 0.1 eV were 0.3 off and the worst 1.2."}}, "run_times": {"this_property": ["Our DFT code, r²SCAN single point (12 atoms, 48 k-points): 14 s on 4 vCPUs (Intel Xeon).", "Our DFT code, HSE06 single point (12 atoms, 48 k-points): 53 s on 16 vCPUs (Intel Xeon).", "Our DFT code, r²SCAN single point with band energies (12 atoms, 90 k-points, bands at 4 k-points): 20 s on 4 vCPUs (Intel Xeon).", "Our DFT code, r²SCAN DFPT Γ-point phonons, permittivity and Born charges with their ground state (12 atoms, 72 k-points, further k-points of its own for the field's response): 28 s on 16 vCPUs (AMD EPYC).", "pydefect, finite-size charge corrections, 16 runs: 2 to 4 s each on 4 vCPUs, summing to 44 s.", "Its runs, timed or not, include those on the perfect crystal, and the semilocal search for the defect's structures."]}}